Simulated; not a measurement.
{"formula": "NaLi2CrF6", "space_group": "R3", "property": "magnetic ordering temperature, exchange couplings and magnons", "method": {"name": "r²SCAN+U (U = 1 eV on Cr) fit to collinear orders' energies, with a classical Monte Carlo", "program": "The DFT code and UppASD 6.0.2", "known_error": "On oxides and fluorides with a U it was mostly too low, and came within a quarter of the measured ordering temperature for 7 of 9 in our first test but only 1 of 11 in a second, where it gave 0.1 to 2 times the measured one, and it was far too high for a ferromagnetic iodide."}, "notes": ["These values belong to the calculated collinear order, which may well not be the real one, and another order would have others.", "The couplings are from the energies of collinear orders, with the relaxed crystal held. 18 runs were made, in cells of up to 40 atoms. The k-meshes have 24 to 49 points.", "The Curie–Weiss temperature is much rougher than an ordering temperature, and can have the wrong sign where couplings compete.", "A coupling's neighbours are the number of such pairs that an atom of its first site has, on average.", "With the same couplings, quantum spins S would have mean-field and Curie–Weiss temperatures (S + 1)/S times as large as these classical ones.", "With a U the couplings and magnons may still be too strong. Classical spins order too low, which can hide that in the temperature.", "The remaining notes are on the crystal's structure and ground state.", "In our tests on five chlorides and bromides, the gap in r²SCAN with a U was up to 1.5 eV too narrow. We have tested no fluoride, whose gap may be several eV too narrow.", "r²SCAN+U can choose the wrong magnetic order, or give one to a crystal that really has none."], "caution": "The crystal's structure or ground state is in some doubt; see the notes after the results.", "structure": {"cell": {"a": 5.131, "c": 14.176}, "sites": [["Na", "3a", 0, 0, 0], ["Li", "3a", 0, 0, 0.2052], ["Li", "3a", 0, 0, 0.7184], ["Cr", "3a", 0, 0, 0.5115], ["F", "9b", 0.0149, 0.3449, 0.107], ["F", "9b", 0.058, 0.6972, 0.2615]], "relaxed_in": "r²SCAN+U (U = 1 eV on Cr)", "starting_structure": "a calculated one from the Alexandria database"}, "values": {"curie_temperature_K": 0.47, "mean_field_temperature_K": 0.59, "curie_weiss_temperature_K": 0.59, "model_keeps_the_order": true, "magnon_bandwidth_meV": 0.14, "spin_wave_stiffness_meV_Å2": 0.49, "exchange_stiffness_pJ_per_m": 0.01, "mean_spins_with_what_they_induce_μB": {"Cr": 3.0}, "chief_couplings": [{"pair": "Cr–Cr", "distance_Å": 5.13, "neighbours": 6, "J_meV": 0.01}, {"pair": "Cr–Cr", "distance_Å": 5.58, "neighbours": 6, "J_meV": 0.02}, {"pair": "Cr–Cr", "distance_Å": 7.58, "neighbours": 6, "J_meV": 0.0}, {"pair": "Cr–Cr", "distance_Å": 8.89, "neighbours": 6, "J_meV": 0.0}, {"pair": "Cr–Cr", "distance_Å": 9.15, "neighbours": 6, "J_meV": 0.0}]}, "ground_state": {"method": "r²SCAN+U", "program": "dft", "energy_above_hull_meV_per_atom": 23, "magnetic_order": "ferromagnetic", "kind_of_order_is_decided_in_this_method": false}, "notes_on_the_results": {"notes": ["They are fitted to E = −Σ J e·e over pairs of unit vectors, so a positive J favours parallel spins. There are 6 couplings, out to 9.2 Å, which take in those of longer bonds. Of the couplings, 1 is too small to tell from none, and taken as none. The fit misses the energies by 0.00 meV per spin, where those energies span 0.10 meV per spin.", "All of one atom's couplings add up to: Cr +0.15 meV.", "In the model this order is stable against every small turn, so no spiral, canting or other order lies lower.", "The magnons are from linear spin-wave theory without anisotropy. Their stiffness is the geometric mean of three principal values that run from 0.40 to 0.72 meV Å².", "The remaining notes are on the crystal's structure and ground state.", "The magnetic order is undecided, since the lowest states are too close to rank with confidence."]}, "run_times": {"this_property": ["r²SCAN+U single point, 2 runs (20 atoms, 49 k-points, spin-polarised): 20 to 22 s each on 4 vCPUs (Intel Xeon).", "r²SCAN+U single point, 16 runs (spin-polarised): from 12 s to 34 s (both of those: 40 atoms, 24 k-points) on 16 vCPUs (Intel Xeon), summing to 5.8 min.", "UppASD, classical Heisenberg Monte Carlo temperature scan with the model's ground state and spin waves (1 spin and 15 couplings per cell, supercells of some thousands of spins): 21 s on 16 vCPUs (AMD EPYC).", "Together these used 1.7 vCPU-hours."]}}